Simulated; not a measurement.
{"film": "ZrAl3", "face": "D0₂₃-ZrAl₃(110)", "precursor": "ZrF4", "co_reactants": ["Al(CH3CH(CH2)CH3)3"], "abbreviations": {"CH3CH(CH2)CH3": "isobutyl, C4H9"}, "about": "A calculated cycle of thermal atomic layer deposition (ALD), in growth on one face of the film itself, so it says nothing of nucleation on another material. Its values are calculated, and use a measurement only where they say so. The precursor and the process may never have been tried, and volatility wasn't calculated. * marks an adsorbed species, (g) a gas and (s) a solid. Formulas show which atoms are joined, and no multiple bonds.", "caveat": "In rev-vdW-DF2's tests of this slab with Cl, CO and an adatom, a finer k-mesh than the energies' moved an energy of adsorption by up to 0.03 eV (1.9%), a wider cell (where the site was the same) by 0.01 eV (0.7%), and more held layers by 0.05 eV (3.6%), where the percentages are of those energies' mean size. The film is taken to be this form of the crystal, though it may grow in another, or be amorphous.", "series": ["Thermal ALD on D0₂₃-ZrAl₃(110) with Al(CH3CH(CH2)CH3)3, in which the metal's precursor changes", "Thermal ALD on D0₂₃-ZrAl₃(110) from ZrF4, in which the co-reactant changes", "Thermal ALD from ZrF4 and Al(CH3CH(CH2)CH3)3, in which the film or its face changes"], "conditions": "ZrF4 at 10 Pa for 2 s, then Al(CH3CH(CH2)CH3)3 at 100 Pa for 10 s, each followed by 5 s in vacuum. Single ZrF4 units are in equilibrium with larger molecules, which are taken to land as such units with no barrier.", "method": {"slab": "The slab was cut from the crystal at rev-vdW-DF2's lattice (a = 4.007, c = 17.296 Å), and is 8.6 Å thick, with its lowest 57% of atoms held and Al outermost. In rev-vdW-DF2 it had the lowest surface energy of 26 endings of 5 low-index faces that aren't polar, each in its smallest cell, at chemical potentials midway between those of the film's equilibria with its two neighbouring solids.", "dft": "Plane-wave PAW DFT in our DFT code. Each adsorbed fragment and each step was calculated alone on a slab about 11 to 14 Å wide. Learned potentials proposed poses and paths, and rev-vdW-DF2 gave the structures and the adsorbates' harmonic vibrations. r²SCAN+rVV10, optB88-vdW and RPBE are single points on those. optB88-vdW is close kin to rev-vdW-DF2, so their agreement shows little. RPBE has no dispersion, and can leave a molecule unbound on those structures, which acts as a false barrier to its landing, so its kinetics means little for bulky precursors.", "network": "The steps were listed by rule: the loss of each ligand, the scissions of small fragments, chosen transfers of H and of ligands, and the ways to volatile products. A step outside that list may be faster. A metal complex or silane that any of our cycles doses is taken only in the pose in which it lands, even where a step makes it on the face. Some have a form that is lower by 0.2 to about 2 eV, so such a step can be far too slow. A larger ligand breaks down only by the one or two routes that a rough search with the learned potential PET-MAD found easiest, and takes H in one order. That choice matters: for one Ru precursor, adding other cycles' carbon fragments cut the growth 7 to 600 times, and the precursor's own deposition thousands of times. The co-reactant by itself runs on all this cycle's steps, which depend on the precursor's ligands, so its own deposit, and whether growth counts as self-limited, can differ greatly between cycles on one face.", "rates": "Harmonic transition-state theory, on the adsorbates' own modes less a saddle's lowest, with those under 50 cm⁻¹ raised to that, and ideal gases with their full entropy. There's no tunnelling, and equivalent paths count once. Diffusion and a molecule's landing in its adsorbed state are assumed to have no barrier. An atom joins or leaves a solid, with no barrier, as a bare adatom. On a flat face a lone one usually lies well above the solid, so the last ligand may leave more easily at a real step or island. A metal atom can also do so with one of the face's O, as at a kink, and in a further run with one halogen. Either can give etching, which may or may not be real. Where DFT's layers of a compound film's own elements, or of Al or Zn, gather into islands, atoms also pass straight between those and the solids, which can speed etching as well as growth, though a step's values are a lone adatom's. Other atoms first have to leave theirs.", "simulation": "Our own mean-field rate equations, with 15 sites a nm² and nothing fitted to measurements, ran from the clean face for up to 100 cycles. Residues can go on building up for thousands, so even a growth that isn't marked as still changing may later fall, or stop. By-products never return, one with a metal, Si or B but no C or H leaves no faster than its vapour pressure in that functional allows (where it isn't also a reactant, and the calculated solids and 100 Pa of O2 can make it up; RPBE's is often many powers of ten above the others', and can give false etching), and the face keeps its structure. In a cycle, residues stay on top and block the face, and a solid that their chemical potentials favour is only noted. The precursor was also run by itself, on the steps that all its cycles on this face share, and once more with its metal's carbides, nitrides, oxides and phosphides free to grow and one atomic layer of the film within reach. Any carbon of its own can also become graphite, with no barrier, in a third such run, and in no other. In those three its own O, and its N except on a nitride, are crowded as its other fragments are. No other solid has a surface of its own, so the model can miss the growth of an oxide that ends a real window. The cycles ended sooner only where they repeated exactly, or were very slow to integrate. Any others are marked as still changing if their deposit varied by over 5% plus 0.005 atoms a nm² in the last 30, unless they swing. A swing's mean can depend on the time steps. The metal and each calculated compound of the film's two elements can grow, with no barrier to nucleation or to mixing, though a bare metal atom reaches a compound only through its pure solid, and one atomic layer of the earlier film can react in each cycle, or in the whole of a reactant's run by itself. Many windows rest on that depth. Bare foreign adatoms that are under 1e-20 a site name no solid, unless the face also holds islands of them, or bare carbon chains.", "crowding": "A fragment's binding weakens as in DFT's layers of it, or of one with the same two or more atoms other than H, and steeply beyond the densest, which a small cell can make too sharp for a large ligand. Any other, and NH3, is raised by the layer's spreading pressure times its van der Waals footprint, and if it's volatile by at most its binding. Any attraction in DFT's layers is left out, unless single atoms gather into islands. A gas with a calculated vapour pressure counts as volatile above 1e-4 Pa, a sharp switch that can itself start or stop the growth. Only this cycle's own layers lend their curves, so another cycle on this face may crowd the same fragment differently. A molecule that may lie on top of the layer takes almost no room, so one that evaporates slowly can pile up past a layer. A metal complex's saddle is raised as its reactants are, and any other by the mean of its two sides. There are no hydrogen bonds between unlike species, so NH3 and H2O are hindered too much. In 5678 of our rev-vdW-DF2 calculations of a fragment or a saddle in a layer of another, made after this rule was chosen, the mean rise was 0.52 eV, and 0.80 eV by this rule, whose mean error was 0.50 eV (77% of the rises' mean size). 40% of those layers were of O, CO, Cl or F, and 75% on pure metals. A full layer can jam, since a step's products need their whole size in it, which can give a false lack of growth. Growth can be very sensitive to those sizes: making one residue 7% smaller cut one cycle's a hundredfold, and giving fragments that differ only in H their own sizes, in place of one, moved some onsets by over 200 K, in several functionals alike. The model also assumes that H crowds only H, that bare metal atoms crowd only each other, that a co-reactant's own O, N, halogen, Si, B, Al or Zn species crowd only each other (but for O beside a halide or oxide precursor), and that all the rest crowd each other. In DFT's layers those groups do crowd each other. The assumption stands in for a real layer's defects and for reactions on top of it, so the groups' amounts can add up to more than a real face holds. One further run has a single group. Where a layer was calculated in two cells, and its lone fragment binds more strongly in the wider one than in the narrower, that gain is left out, as is any smaller repulsion."}, "checks_against_measurements": ["This model missed our pass mark against published processes (70% of each outcome right, and temperatures within 50 K, better than guessing their median and 75% in order). So did an earlier version, whose cases guided its changes. It ran at its own doses, on flat faces, and is fitted to no case, but wasn't built blind to any. Growth counted, self-limited or not, at any temperature that the paper tried, unless one foreign solid stayed favoured. The figures are rev-vdW-DF2's. Its new cases are too few for a pass. Of 6 processes that grew the metal, it grew it in 3, but all of those are just old cases with one more dose. In 6 that grew an oxide or a nitride, it grew no metal, but nothing else either. For 7 precursors, its temperatures of decomposition were a mean 219 K from the published ones (42% of the absolute temperature; +162 K with its sign), or 120 K (23%; +40 K) if their carbon can become graphite, against 85 K for guessing their median. Many of the published ones are only upper bounds, and one is disputed. On the old cases, which are no test of the changes, it grew the metal in 19 of the 24 that did (RPBE in 4, and rev-vdW-DF2 in 2 if every adsorbate crowds every other), and wrongly in 3 of the 11 that didn't. It was off by 78 K (16%; +58 K) in 18 lowest reported temperatures of growth, against 47 K for guessing, and by 267 K (50%; +255 K) in 8 of decomposition, or 126 K (24%; +37 K) with graphite, against 86 K. Temperatures outside 50 to 650 °C count as those ends, and without graphite 9 of the 15 precursors didn't decompose below 650 °C. Most of the processes that grew the metal burn the ligands of Ru, Rh or Ir, and none confirms the model's growth from a chloride, or of a silicide or an aluminide.", "The model also missed our pass mark on published processes for Co, Cu, Ni, Pt, W and four nitrides, with no silicide or aluminide among them. They were listed beforehand, but the model was then changed after runs on closely related cycles, and a few weren't calculated. In rev-vdW-DF2 it grew the metal in 13 of 15 that did (7 if every adsorbate crowds every other, and 4 in RPBE), though two of those were only a Cu precursor's own decomposition. The count stayed at 13 until more of nitrogen's steps were added, which made it 14, but that came after these results had been seen, so the gain is no test. It grew the metal in just 2 of 12 more that had been set aside as poorer tests. It grew a conducting nitride in 2 of 10 that did, and only from 450 °C. Of 28 that gave an oxide, another nitride or nothing, it wrongly grew the conductor in 11 (4 with that crowding), and nothing in 14. With O₂ or O₃ as the only co-reactant, all 12 processes of Co, Cu, Ni and W really gave oxides, but it gave the metal in 7. It was off by a mean 122 K (23% of the absolute temperature; +89 K with its sign) in 11 lowest reported temperatures of growth, most of all on the nitrides, against 79 K for guessing their median. In 11 temperatures of decomposition, many only bounds and none on Cu or Ni, it was off by 264 K (51%; +264 K), or 135 K (26%; +84 K) with graphite, against 66 K. Those figures count as 650 °C the 2 that didn't grow below that, and the 7 that didn't decompose (1 with graphite).", "Against the tabulated enthalpies of 26 whole reactions of 12 precursors (halides, carbonyls and RuO₄), for each molecule of precursor, the mean absolute error was 1.57 eV (47% of the mean size) in rev-vdW-DF2, 1.59 (47%) in r²SCAN+rVV10, 1.94 (57%) in optB88-vdW and 1.76 (52%) in RPBE. Every one was too far uphill in every method, so the methods' spread doesn't show this error. VASP repeated three of them in all but RPBE, and was a further 0.05 to 0.36 eV uphill (2% to 13% of the error). In rev-vdW-DF2, 93 differences between them of over 0.3 eV (5.1 on average) were 15% off, and 95% had the right sign. So rev-vdW-DF2 missed our pass mark (0.5 eV and 15%). For 3 that burn two precursors' ligands, the mean absolute error was 5.53 eV (8.9% of the mean size) in rev-vdW-DF2, 4.46 (7.1%) in r²SCAN+rVV10, 5.67 (9.1%) in optB88-vdW and 4.88 (7.8%) in RPBE. So rev-vdW-DF2 missed our pass mark (the same).", "Against 15 barriers of small molecules on Ru, Rh, Ir and NiAl, derived from measurements (three are those of functionals that match molecular beams, one of them RPBE), the mean absolute error was 0.41 eV (46% of the mean size) in rev-vdW-DF2, 0.50 (55%) in r²SCAN+rVV10, 0.35 (39%) in optB88-vdW and 0.16 (18%) in RPBE. On average rev-vdW-DF2 put the 7 from the gas 0.56 eV (77%) too low, the 5 splittings on the surface 0.29 eV (31%) too low and the 3 recombinations 0.28 eV (22%) too high. In rev-vdW-DF2, 29 differences between them of over 0.2 eV (0.87 on average) were 58% off, and 86% had the right sign. So rev-vdW-DF2 missed our pass mark (0.2 eV and 25%, with differences under 50% off and 85% right in sign). RPBE met it. Trends between faces are barely tested. No measured case had a halogen, a precursor or a large ligand, or was on Mo or a silicide.", "Against 9 binding energies of H, O and small molecules on Ru, Rh and Ir, derived from measurements, the mean absolute error was 0.33 eV (29% of the mean size) in rev-vdW-DF2, 0.49 (43%) in r²SCAN+rVV10, 0.33 (29%) in optB88-vdW and 0.29 (25%) in RPBE. In rev-vdW-DF2, all of them were too strong. RPBE's error is mostly that of NH₃ and two alkanes, which it binds too weakly or not at all. In rev-vdW-DF2, 7 differences between them of over 0.2 eV (0.61 on average) were 25% off, and 100% had the right sign. So rev-vdW-DF2 missed our pass mark (0.2 eV and 25%, with differences under 50% off and 85% right in sign). Trends between faces are barely tested. No measured case had a halogen, a precursor or a large ligand, or was on Mo or a compound."], "this_network": {"fragments": 56, "steps": {"with a saddle": 74, "with no saddle on their lowest proposed path": 2, "with an estimated top": 2, "dropped, since a fragment of theirs falls apart by itself": 1}, "layers": 11}, "how_steps_are_given": "Each functional's list is the reaction energy and the barrier (electronic, in eV), and log10 of the rate constant per second at 200, 300 and 400 °C. All are for the bare face, and count from reactants that lie apart, so crowding changes them. A rate is the constant times each reactant's coverage, and a landing's is for one site at its dose's pressure. The bonds and the prefactor are rev-vdW-DF2's, and the prefactor goes with the electronic barrier at 300 °C. The lists of fastest steps rank only scissions, chosen transfers and desorption, and not additions or most other reverse steps, which may be faster.", "cycle": {"simulation": "rev-vdW-DF2's at 225 °C", "outcome": "the cycles deposit an excess of the co-reactant's metal, off the film's composition; the co-reactant by itself, from the clean face, goes on depositing its own metal", "its last cycle's balance for each Zr atom, to two figures, without traces but with side reactions, which an endless supply of gas can make huge": "92000 Al(CH3CH(CH2)CH3)3(g) + ZrF4(g) → ZrAl3(s) + 92000 Al(s) + 4 Al(CH3CH(CH2)CH3)2F(g) + 28 CH3CH(CH3)CH3(g) + 280000 CH3C(CH2)CH3(g) + 140000 H2(g)", "route": "One closed route along that cycle's net flows, for one unit of ZrAl3. Others run beside it, so its net reaction needn't be the balance.", "net": {"reaction": "7 Al(CH3CH(CH2)CH3)3(g) + ZrF4(g) → ZrAl3(s) + 4 Al(CH3CH(CH2)CH3)2F(g) + 13/2 CH3CH(CH3)CH3(g) + 13/2 CH3C(CH2)CH3(g)", "electronic energy, and free energy at 200, 300 and 400 °C with each gas at 1 bar, in eV": {"rev-vdW-DF2": [-1.32, -8.26, -9.64, -10.99], "r²SCAN+rVV10": [-1.17, -8.11, -9.49, -10.84], "optB88-vdW": [-0.57, -7.51, -8.89, -10.24], "RPBE": [-3.56, -10.5, -11.88, -13.24]}, "agreement": "The functionals agree on the sign at 300 °C, where they differ by up to 2.99 eV, or 30% of its mean size."}, "doses": [{"dose": "ZrF4", "sum": "ZrF4(g) → ZrF4*", "steps": [{"step": "ZrF4(g) → ZrF4*", "rev-vdW-DF2": [-2.19, 0.0, 3.8, 3.8, 3.7], "r²SCAN+rVV10": [-2.58, 0.0, 3.5, 3.7, 3.7], "optB88-vdW": [-2.27, 0.0, 3.8, 3.8, 3.7], "RPBE": [-1.07, 0.0, 3.8, 3.8, 3.7]}]}, {"dose": "Al(CH3CH(CH2)CH3)3", "sum": "7 Al(CH3CH(CH2)CH3)3(g) + ZrF4* → ZrAl3(s) + 4 Al(CH3CH(CH2)CH3)2F(g) + 13/2 CH3CH(CH3)CH3(g) + 13/2 CH3C(CH2)CH3(g)", "steps": [{"step": "Al(CH3CH(CH2)CH3)3(g) → Al(CH3CH(CH2)CH3)* + 2 CH3CH(CH2)CH3*", "times": "7", "note": "No minimum was found for Al(CH3CH(CH2)CH3)3*, whose pieces stand for it.", "rev-vdW-DF2": [-1.81, 0.0, 4.8, 4.7, 4.7], "r²SCAN+rVV10": [-1.8, 0.0, 4.8, 4.7, 4.7], "optB88-vdW": [-1.82, 0.0, 4.8, 4.7, 4.7], "RPBE": [-0.52, 0.0, 4.8, 4.7, 4.2]}, {"step": "Al(CH3CH(CH2)CH3)* → Al* + CH3CH(CH2)CH3*", "times": "3", "rev-vdW-DF2": [0.05, 0.84, 3.9, 5.4, 6.5], "r²SCAN+rVV10": [0.07, 0.84, 3.9, 5.4, 6.5], "optB88-vdW": [0.05, 0.87, 3.5, 5.1, 6.2], "RPBE": [0.09, 0.85, 3.8, 5.3, 6.4], "bonds_at_the_saddle": "Al–C 2.17 Å", "log10_prefactor": 12.8}, {"step": "CH3CH(CH2)CH3* → CH3C(CH2)CH3* + H*", "times": "13/2", "rev-vdW-DF2": [0.12, 0.92, 4.3, 5.8, 6.8], "r²SCAN+rVV10": [0.18, 0.95, 4.0, 5.5, 6.6], "optB88-vdW": [0.1, 0.98, 3.6, 5.2, 6.3], "RPBE": [0.35, 1.18, 1.6, 3.5, 4.9], "bonds_at_the_saddle": "C–H 1.64 Å", "log10_prefactor": 13.8}, {"step": "CH3CH(CH2)CH3* + H* → CH3CH(CH3)CH3*", "times": "13/2", "rev-vdW-DF2": [-0.19, 1.22, -0.1, 2.2, 3.9], "r²SCAN+rVV10": [-0.19, 1.24, -0.3, 2.0, 3.7], "optB88-vdW": [-0.19, 1.27, -0.7, 1.7, 3.4], "RPBE": [-0.38, 1.18, 0.4, 2.6, 4.2], "bonds_at_the_saddle": "C–H 1.61 Å", "log10_prefactor": 12.9}, {"step": "CH3CH(CH3)CH3* → CH3CH(CH3)CH3(g)", "times": "13/2", "rev-vdW-DF2": [0.36, 0.36, 11.7, 12.2, 12.5], "r²SCAN+rVV10": [0.34, 0.34, 11.9, 12.3, 12.6], "optB88-vdW": [0.43, 0.43, 10.9, 11.5, 11.9], "RPBE": [-0.14, 0.0, 13.0, 13.1, 13.1], "log10_prefactor": 15.3}, {"step": "CH3C(CH2)CH3* → CH3C(CH2)CH3(g)", "times": "13/2", "rev-vdW-DF2": [0.89, 0.89, 8.5, 10.0, 11.1], "r²SCAN+rVV10": [0.87, 0.87, 8.6, 10.1, 11.2], "optB88-vdW": [7.7, 9.4, 10.6], "RPBE": [0.07, 0.07, 13.0, 13.1, 13.1], "log10_prefactor": 17.8}, {"step": "ZrF4* → ZrF3* + F*", "rev-vdW-DF2": [0.73, 1.06, 2.7, 4.7, 6.1], "r²SCAN+rVV10": [0.76, 1.22, 1.0, 3.3, 4.9], "optB88-vdW": [0.75, 1.09, 2.4, 4.4, 5.8], "RPBE": [0.52, 0.83, 5.1, 6.7, 7.8], "bonds_at_the_saddle": "Zr–F 3.35 Å", "log10_prefactor": 14.0}, {"step": "ZrF3* → ZrF2* + F*", "rev-vdW-DF2": [-0.03, 0.7, 5.7, 7.0, 8.0], "r²SCAN+rVV10": [0.0, 0.81, 4.6, 6.1, 7.2], "optB88-vdW": [0.0, 0.69, 5.8, 7.1, 8.0], "RPBE": [-0.06, 0.63, 6.5, 7.7, 8.5], "bonds_at_the_saddle": "Zr–F 3.90 Å", "log10_prefactor": 13.2}, {"step": "ZrF2* → ZrF* + F*", "rev-vdW-DF2": [0.15, 0.91, 3.3, 5.0, 6.2], "r²SCAN+rVV10": [0.18, 1.05, 1.9, 3.8, 5.2], "optB88-vdW": [0.15, 0.88, 3.7, 5.3, 6.4], "RPBE": [0.12, 0.82, 4.3, 5.8, 6.9], "bonds_at_the_saddle": "Zr–F 3.91 Å", "log10_prefactor": 13.0}, {"step": "ZrF* → Zr* + F*", "rev-vdW-DF2": [0.7, 1.42, -2.9, -0.3, 1.6], "r²SCAN+rVV10": [0.66, 1.47, -3.5, -0.7, 1.2], "optB88-vdW": [0.7, 1.38, -2.5, 0.0, 1.8], "RPBE": [0.84, 1.51, -3.9, -1.1, 0.9], "bonds_at_the_saddle": "Zr–F 4.03 Å", "log10_prefactor": 12.2}, {"step": "Al(CH3CH(CH2)CH3)* + F* → Al(CH3CH(CH2)CH3)F*", "times": "4", "rev-vdW-DF2": [-0.22, 0.19, 10.8, 11.2, 11.4], "r²SCAN+rVV10": [-0.24, 0.23, 10.4, 10.8, 11.1], "optB88-vdW": [-0.26, 0.16, 11.1, 11.4, 11.6], "RPBE": [-0.17, 0.16, 11.2, 11.5, 11.7], "bonds_at_the_saddle": "Al–F 3.42 Å", "log10_prefactor": 12.8}, {"step": "Al(CH3CH(CH2)CH3)F* + CH3CH(CH2)CH3* → Al(CH3CH(CH2)CH3)2F*", "times": "4", "rev-vdW-DF2": [0.15, 0.16, 10.0, 10.3, 10.5], "r²SCAN+rVV10": [0.05, 0.09, 10.8, 11.0, 11.1], "optB88-vdW": [0.14, 0.16, 10.0, 10.3, 10.5], "RPBE": [0.35, 0.35, 7.9, 8.6, 9.1], "bonds_at_the_saddle": "Al–C 2.43 Å", "log10_prefactor": 11.7}, {"step": "Al(CH3CH(CH2)CH3)2F* → Al(CH3CH(CH2)CH3)2F(g)", "times": "4", "rev-vdW-DF2": [1.78, 1.78, 0.6, 3.7, 5.9], "r²SCAN+rVV10": [1.98, 1.98, -1.6, 1.9, 4.4], "optB88-vdW": [1.82, 1.82, 0.1, 3.4, 5.6], "RPBE": [0.41, 0.41, 13.0, 13.1, 13.1], "log10_prefactor": 19.4}, {"step": "Zr* → Zr(s)", "reaction_energy_eV": {"rev-vdW-DF2": -0.55, "r²SCAN+rVV10": -0.43, "optB88-vdW": -0.56, "RPBE": -0.34}}, {"step": "1/3 Zr(s) + Al* → 1/3 ZrAl3(s)", "times": "3", "reaction_energy_eV": {"rev-vdW-DF2": -0.68, "r²SCAN+rVV10": -0.76, "optB88-vdW": -0.66, "RPBE": -0.64}}]}]}, "competing_reactions": {"fastest_steps_of_each_reactant_and_ligand": {"ZrF4*": [{"step": "Al(CH3CH(CH2)CH3)2* + ZrF4* → Al(CH3CH(CH2)CH3)2F* + ZrF3*", "rev-vdW-DF2": [0.58, 3.5, 5.3, 6.6], "r²SCAN+rVV10": [0.54, 1.0, 3.1, 5.0, 6.3], "optB88-vdW": [0.55, 0.89, 4.3, 5.9, 7.1], "RPBE": [0.38, 0.84, 4.8, 6.3, 7.4], "bonds_at_the_saddle": "Zr–F 2.78 Å, Al–F 1.97 Å", "log10_prefactor": 13.7}, {"step": "ZrF4* → ZrF3* + F*", "values": "as above"}, {"step": "ZrF4* + Al* → ZrF3* + AlF*", "note": "Its top is the highest of several saddles.", "rev-vdW-DF2": [1.01, 1.27, -0.6, 1.7, 3.4], "r²SCAN+rVV10": [1.02, 1.37, -1.7, 0.9, 2.7], "optB88-vdW": [1.03, 1.26, -0.5, 1.8, 3.5], "RPBE": [0.69, 1.25, -0.4, 1.9, 3.6], "bonds_at_the_saddle": "Zr–F 3.41 Å, F–Al 1.69 Å", "log10_prefactor": 12.9}, {"step": "ZrF4* → ZrF4(g)", "rev-vdW-DF2": [2.19, 2.19, -4.8, -0.9, 1.8], "r²SCAN+rVV10": [2.58, 2.58, -9.0, -4.4, -1.2], "optB88-vdW": [2.27, 2.27, -5.7, -1.7, 1.1], "RPBE": [1.07, 1.07, 7.1, 8.9, 10.2], "log10_prefactor": 18.3}], "CH3CH(CH2)CH3*": [{"step": "CH3CH(CH2)CH3* → CH3C(CH2)CH3* + H*", "values": "as above"}]}, "the_precursor_alone": {"about": "One dose and purge of the precursor on the clean face at 400 °C, in rev-vdW-DF2's simulation.", "gases_given_off_less_taken_up_per_nm2": {"AlF(g)": 2.2, "ZrF4(g)": -0.69, "AlF3(g)": 0.093}, "left_on_each_nm2": {"F*": 0.26}, "one_of_its_routes": "6 ZrAl3(s) + ZrF4(g) → 7 ZrAl2(s) + 4 AlF(g)", "steps": [{"step": "ZrF4(g) → ZrF4*", "values": "as above"}, {"step": "ZrF4* → ZrF3* + F*", "values": "as above"}, {"step": "ZrF3* → ZrF2* + F*", "values": "as above"}, {"step": "ZrF2* → ZrF* + F*", "values": "as above"}, {"step": "ZrF* → Zr* + F*", "values": "as above"}, {"step": "Zr* → Zr(s)", "values": "as above"}, {"step": "ZrAl3(s) → ZrAl2(s) + Al*", "times": "6", "reaction_energy_eV": {"rev-vdW-DF2": 0.38, "r²SCAN+rVV10": 0.33, "optB88-vdW": 0.37, "RPBE": 0.32}}, {"step": "1/2 Zr(s) + Al* → 1/2 ZrAl2(s)", "times": "2", "reaction_energy_eV": {"rev-vdW-DF2": -0.83, "r²SCAN+rVV10": -0.98, "optB88-vdW": -0.8, "RPBE": -0.8}}, {"step": "Al* + F* → AlF*", "times": "4", "rev-vdW-DF2": [0.29, 0.55, 7.1, 8.1, 8.8], "r²SCAN+rVV10": [0.26, 0.7, 5.6, 6.8, 7.8], "optB88-vdW": [0.28, 0.52, 7.5, 8.4, 9.1], "RPBE": [0.17, 0.51, 7.6, 8.5, 9.2], "bonds_at_the_saddle": "Al–F 2.50 Å", "log10_prefactor": 13.0}, {"step": "AlF* → AlF(g)", "times": "4", "rev-vdW-DF2": [1.65, 1.65, -1.4, 1.5, 3.5], "r²SCAN+rVV10": [2.15, 2.15, -6.7, -2.9, -0.2], "optB88-vdW": [1.55, 1.55, -0.3, 2.4, 4.3], "RPBE": [1.51, 1.51, 0.1, 2.8, 4.6], "log10_prefactor": 16.0}]}, "by_thermodynamics": {"about": "Each reactant's most favourable overall reaction by itself or with the film, whatever its rate, among the calculated solids and this network's gases, by rev-vdW-DF2's free energy at 300 °C.", "ZrF4": {"reaction": "10/3 ZrAl3(s) + ZrF4(g) → 13/3 ZrAl2(s) + 4/3 AlF3(s)", "electronic energy, and free energy at 200, 300 and 400 °C with each gas at 1 bar, in eV": {"rev-vdW-DF2": [-2.76, -1.52, -1.28, -1.04], "r²SCAN+rVV10": [-3.92, -2.67, -2.43, -2.2], "optB88-vdW": [-3.13, -1.89, -1.65, -1.41], "RPBE": [-1.26, -0.02, 0.22, 0.46]}, "agreement": "The functionals disagree on the sign at 300 °C, where they differ by up to 2.65 eV, or 190% of its mean size."}, "Al(CH3CH(CH2)CH3)3": {"reaction": "45/13 ZrAl3(s) + Al(CH3CH(CH2)CH3)3(g) → 37/13 Al4C3(s) + 45/13 ZrC(s) + 27/2 H2(g)", "electronic energy, and free energy at 200, 300 and 400 °C with each gas at 1 bar, in eV": {"rev-vdW-DF2": [0.77, -8.76, -10.1, -11.49], "r²SCAN+rVV10": [0.85, -8.68, -10.02, -11.41], "optB88-vdW": [-0.81, -10.34, -11.68, -13.07], "RPBE": [4.98, -4.55, -5.89, -7.28]}, "agreement": "The functionals agree on the sign at 300 °C, where they differ by up to 5.79 eV, or 61% of its mean size."}}, "decomposition_in_the_gas": {"method": "Single points in Gaussian bases in our DFT code, on PBE0-D3(BJ) structures, for the single steps that a search with the learned potential OrbMol-v2 found likeliest. Saddles have transition-state theory's rates, and bonds that break without one a ceiling, from rejoining at every collision. The rates are for 10 Pa of the vapour in 100 Pa of N2, and are forward ones alone, so less is lost where the products rejoin. Surfaces, chains and routes of several steps aren't counted, and can be far faster. Against 5 measured rates of silanes' and aluminium alkyls' eliminations at high pressure, the rates were off by a mean factor of 18.1 in ωB97M-V, 19.8 in PBE0-D3(BJ) and 86.0 in r²SCAN-D4. As free-energy barriers, in ωB97M-V, 8 differences between them of over 0.2 eV (0.68 on average) were 29% off, and 100% had the right sign. So ωB97M-V missed our pass mark (tenfold, with differences under 50% off and 85% right in sign). No transition metal's rate was checked, nor the slowing at low pressure. These rates aren't in the simulation.", "ZrF4": {"fastest_at_400_°C": "ZrF4 → ZrF3 + F", "log10 of a ceiling on the calculated channels' forward rate per second at 200, 300 and 400 °C": {"ωB97M-V": [-54.4, -41.9, -33.3], "PBE0-D3(BJ)": [-52.9, -40.7, -32.3], "r²SCAN-D4": [-54.2, -41.8, -33.2], "ωB97M(2)": [-54.0, -41.6, -33.0], "CCSD(T)": [-54.4, -41.8, -33.2]}, "notes_on_the_results": {"doubts": ["The splitting of Zr2F8 isn't counted as decomposition. In ωB97M-V, 6.75% of the formula units in 10 Pa are single ZrF4 at 100 °C, and 100% at 400 °C. The total lacks their reactions with each other, and the oligomers' own channels."]}}, "Al(CH3CH(CH2)CH3)3": {"fastest_at_400_°C": "Al(CH3CH(CH2)CH3)3 → AlH(CH3CH(CH2)CH3)2 + CH3C(CH2)CH3", "doubts": ["Some of these results are doubtful; see the notes after them."], "log10 of the calculated channels' forward rate per second at 200, 300 and 400 °C": {"ωB97M-V": [1.4, 3.6, 5.1], "PBE0-D3(BJ)": [2.2, 4.3, 5.7], "r²SCAN-D4": [3.6, 5.4, 6.4], "ωB97M(2)": [1.1, 3.3, 4.9], "CCSD(T)": [1.1, 3.3, 4.9]}, "notes_on_the_results": {"doubts": ["This molecule is one of the check's. At 140 °C and high pressure, ωB97M-V's rate for single molecules is 280 times too fast."]}}}}, "simulated_growth": {"about": "Simulated every 25 °C. Growth is the metal's atoms a nm² in the last cycle, and counts from 0.15. It's unlimited, as in chemical vapour deposition, if it's over 30 or if a dose of the precursor by itself still deposits over a quarter as much after 200 to 1,900 s of it, on the shared steps, which lack any traps or routes that this cycle's add. That deposit may then still be changing, by tenfold or more. What one reactant deposits otherwise is named at about that share, and etching is a net loss of the metal. Such rates assume an endless supply of gas. Self-limited growth needn't be saturated, since the cycle may clear the residues that stop a reactant by itself. A window is where growth is self-limited, the metal's share of the deposit is within 9 at.% of the film's, the precursor doesn't go on depositing with its residues, and no foreign solid is named. One is named only if it's favoured at the end of every dose (in unlimited growth, of the precursor's), among the elements and the incomplete set of compounds, nearly all binary, that were calculated. The face also has to hold over one atom a nm² of each of its foreign elements, even if only in whole ligands, so a solid may be favoured within a window too. Of several, the one that gains most for each of its atoms is named, though another may be more stable. All four functionals put every checked deposition from a halide, a carbonyl or RuO4 too far uphill, by about half of its enthalpy's mean size, so a lack of growth, or etching, may be false even where they agree.", "doubt": "AlF or AlF3 or ZrF3 leaves as fast as its vapour pressure in the model allows at 275 to 425 °C in rev-vdW-DF2; 425 to 600 °C in r²SCAN+rVV10; 275 to 375 and 450 to 475 °C in optB88-vdW. That rate is an upper bound, and the pressure can be several powers of ten off, so any etching, onset or end of growth there is unsure. In rev-vdW-DF2 ZrF4's dose is over 10,000 times its vapour pressure at 50 to 225 °C, so it would probably just condense there. The model doesn't let it, so any growth there may be false. In rev-vdW-DF2 at 375 to 400 °C a dose converts or removes nearly all of the main solid in the one layer within reach, so with a deeper reach it might go on.", "rev-vdW-DF2": {"outcomes": {"50 to 125 °C": "no growth of ZrAl3; the co-reactant by itself, from the clean face, goes on depositing its own metal", "150 °C": "no growth of ZrAl3, with solid Al4C3 favoured; the co-reactant by itself, from the clean face, goes on depositing its own metal", "175 to 200 °C": "the cycles deposit an excess of the co-reactant's metal; the co-reactant by itself, from the clean face, goes on depositing its own metal", "225 to 350 °C": "the cycles deposit an excess of the co-reactant's metal, off the film's composition; the co-reactant by itself, from the clean face, goes on depositing its own metal", "375 to 650 °C": "the cycles deposit an excess of the co-reactant's metal, off the film's composition; a dose converts or removes nearly all of the main solid within reach, so the amounts may depend on that assumed depth; the co-reactant by itself, from the clean face, goes on depositing its own metal"}, "°C": [100, 150, 200, 250, 300, 350, 400], "Zr in a cycle": [0, 0, 0.13, 1.4, 0.79, 2.1, 4.2], "Al in a cycle": [0, 0, 6000, 350000, 2800000, 7500000, 7200000], "Zr from the precursor alone": [0, 0, 0, 0, 0, 0, 0], "atoms from Al(CH3CH(CH2)CH3)3 alone, in one dose after a long exposure of the clean face": [280, 6300, 72000, 530000, 2800000, 7500000, 7200000], "still_changing_in_the_last_cycle": "125 to 150 °C", "at_150_°C_where_the_cycles_give_no_growth": {"left_on_each_nm2": {"Al*": 9.7, "ZrF*": 5.0, "Al(CH3CH(CH2)CH3)*": 2.0, "Al(CH3CH(CH2)CH3)F*": 0.098}, "most_limiting_step": "ZrF* → Zr* + F*, in the dose and purge of Al(CH3CH(CH2)CH3)3. Its barrier on the bare face is 1.42 eV. Made ten times faster both ways, it raises the growth a few cycles later from 0.0023 to 0.022, the most of 9 tried that pile up no residue. Over the last 20 of 200 more cycles the mean growth is 0.022 with that haste, and 0.0023 without. It makes a bare adatom, which real growth may not need."}}, "r²SCAN+rVV10": {"outcomes": {"50 to 75 °C": "no growth of ZrAl3, with solid AlF3 favoured; the co-reactant by itself, from the clean face, goes on depositing its own metal", "100 to 150 °C": "no growth of ZrAl3; the co-reactant by itself, from the clean face, goes on depositing its own metal", "175 to 200 °C": "the cycles deposit an excess of the co-reactant's metal; the co-reactant by itself, from the clean face, goes on depositing its own metal", "225 to 425 °C": "the cycles deposit an excess of the co-reactant's metal, off the film's composition; the co-reactant by itself, from the clean face, goes on depositing its own metal", "450 to 650 °C": "the cycles deposit an excess of the co-reactant's metal, off the film's composition; a dose converts or removes nearly all of the main solid within reach, so the amounts may depend on that assumed depth; the co-reactant by itself, from the clean face, goes on depositing its own metal"}, "°C": [100, 150, 200, 250, 300, 350, 400], "Zr in a cycle": [0, 0, 0.037, 0.91, 3.3, 3.4, 2.8], "Al in a cycle": [-0.013, 0, 580, 50000, 820000, 4600000, 7200000], "Zr from the precursor alone": [0, 0, 0, 0, 0, 0, 0], "atoms from Al(CH3CH(CH2)CH3)3 alone, in one dose after a long exposure of the clean face": [55, 1500, 21000, 180000, 1100000, 4700000, 7200000], "still_changing_in_the_last_cycle": "175 °C", "where_the_film_loses_almost_only_Al,_which_can't_last": "75 to 100 °C", "at_150_°C_where_the_cycles_give_no_growth": {"left_on_each_nm2": {"ZrF*": 5.1, "Al*": 4.8, "Al(CH3CH(CH2)CH3)*": 2.6, "Al(CH3CH(CH2)CH3)2*": 0.06}, "most_limiting_step": "The face is still slowly filling with F, of which the doses remove less than they bring."}}, "optB88-vdW": {"outcomes": {"50 to 75 °C": "no growth of ZrAl3, with solid ZrH2 favoured; the co-reactant by itself, from the clean face, goes on depositing its own metal", "100 to 125 °C": "no growth of ZrAl3; the co-reactant by itself, from the clean face, goes on depositing its own metal", "150 °C": "no growth of ZrAl3, with solid Al4C3 favoured; the co-reactant by itself, from the clean face, goes on depositing its own metal", "175 °C": "the cycles deposit an excess of the co-reactant's metal; the co-reactant by itself, from the clean face, goes on depositing its own metal", "200 to 325 °C": "the cycles deposit an excess of the co-reactant's metal, off the film's composition; the co-reactant by itself, from the clean face, goes on depositing its own metal", "350 to 650 °C": "the cycles deposit an excess of the co-reactant's metal, off the film's composition; a dose converts or removes nearly all of the main solid within reach, so the amounts may depend on that assumed depth; the co-reactant by itself, from the clean face, goes on depositing its own metal"}, "°C": [100, 150, 200, 250, 300, 350, 400], "Zr in a cycle": [0, 0.0057, 0.29, 2.5, 2.2, 3.8, 4.8], "Al in a cycle": [0, -0.0075, 1800, 77000, 710000, 3200000, 7200000], "Zr from the precursor alone": [0, 0, 0, 0, 0, 0, 0], "atoms from Al(CH3CH(CH2)CH3)3 alone, in one dose after a long exposure of the clean face": [42, 1100, 15000, 120000, 720000, 3200000, 7200000], "still_changing_in_the_last_cycle": "150 °C", "at_150_°C_where_the_cycles_give_no_growth": {"left_on_each_nm2": {"Al*": 13, "ZrF*": 5.0, "Al(CH3CH(CH2)CH3)*": 2.3, "Al(CH3CH(CH2)CH3)F*": 0.23}, "most_limiting_step": "ZrF* → Zr* + F*, in the dose and purge of Al(CH3CH(CH2)CH3)3. Its barrier on the bare face is 1.38 eV. Made ten times faster both ways, it raises the growth a few cycles later from 0.0057 to 0.057, the most of 7 tried that pile up no residue. Over the last 20 of 200 more cycles the mean growth is 0.057 with that haste, and 0.0057 without. It makes a bare adatom, which real growth may not need."}}, "RPBE": {"outcomes": {"50 to 125 °C": "no growth of ZrAl3", "150 to 175 °C": "no growth of ZrAl3; the co-reactant by itself, from the clean face, goes on depositing its own metal", "200 to 250 °C": "the cycles deposit an excess of the co-reactant's metal; the co-reactant by itself, from the clean face, goes on depositing its own metal", "275 to 300 °C": "the cycles deposit an excess of the co-reactant's metal, off the film's composition; the co-reactant by itself, from the clean face, goes on depositing its own metal", "325 to 600 °C": "the cycles deposit an excess of the co-reactant's metal, off the film's composition; a dose converts or removes nearly all of the main solid within reach, so the amounts may depend on that assumed depth; the co-reactant by itself, from the clean face, goes on depositing its own metal", "625 to 650 °C": "the cycles deposit an excess of the co-reactant's metal; a dose converts or removes nearly all of the main solid within reach, so the amounts may depend on that assumed depth; the co-reactant by itself, from the clean face, goes on depositing its own metal"}, "°C": [100, 150, 200, 250, 300, 350, 400], "Zr in a cycle": [0, 0, 0, 0.11, 1.8, 4.3, 4.6], "Al in a cycle": [0, 0.21, 2.1, 13, 90, 590, 2200], "Zr from the precursor alone": [0, 0, 0, 0, 0, 0, -0.0086], "atoms from Al(CH3CH(CH2)CH3)3 alone, in one dose after a long exposure of the clean face": [0, 0.21, 2.8, 23, 140, 600, 2200], "still_changing_in_the_last_cycle": "200 °C", "where_the_film_loses_almost_only_Al,_which_can't_last": "50 °C", "at_175_°C_where_the_cycles_give_no_growth": {"left_on_each_nm2": {"Al*": 12, "ZrF*": 0.27}, "most_limiting_step": "ZrF* → Zr* + F*, in the dose and purge of Al(CH3CH(CH2)CH3)3. Its barrier on the bare face is 1.51 eV. Made ten times faster both ways, it raises the growth a few cycles later from 0.00012 to 0.0011, the most of 17 tried that pile up no residue. Over the last 20 of 200 more cycles the mean growth is 0.0014 with that haste, and 0.00022 without. It makes a bare adatom, which real growth may not need."}}, "rev-vdW-DF2, if every adsorbate crowds every other": {"50 °C": "no growth of ZrAl3; the co-reactant by itself, from the clean face, goes on depositing its own metal", "75 °C": "no growth of ZrAl3, with solid ZrH2 favoured; the co-reactant by itself, from the clean face, goes on depositing its own metal", "100 to 150 °C": "no growth of ZrAl3; the co-reactant by itself, from the clean face, goes on depositing its own metal", "175 to 200 °C": "the cycles deposit an excess of the co-reactant's metal; the co-reactant by itself, from the clean face, goes on depositing its own metal", "225 to 275 °C": "the cycles deposit an excess of the co-reactant's metal, off the film's composition; the co-reactant by itself, from the clean face, goes on depositing its own metal", "300 °C": "the cycles deposit an excess of the co-reactant's metal; the co-reactant by itself, from the clean face, goes on depositing its own metal", "325 to 350 °C": "the cycles deposit an excess of the co-reactant's metal, off the film's composition; the co-reactant by itself, from the clean face, goes on depositing its own metal", "375 to 650 °C": "the cycles deposit an excess of the co-reactant's metal, off the film's composition; a dose converts or removes nearly all of the main solid within reach, so the amounts may depend on that assumed depth; the co-reactant by itself, from the clean face, goes on depositing its own metal"}, "rev-vdW-DF2, if a metal atom can join or leave the film with one halogen, as at a kink": {"50 °C": "no growth of ZrAl3, with solid ZrH2 favoured; the co-reactant by itself, from the clean face, goes on depositing its own metal", "75 °C": "growth, off the film's composition; the co-reactant by itself, from the clean face, goes on depositing its own metal", "100 to 125 °C": "the cycles deposit an excess of the co-reactant's metal, off the film's composition; the co-reactant by itself, from the clean face, goes on depositing its own metal", "150 to 650 °C": "the cycles deposit an excess of the co-reactant's metal, off the film's composition; a dose converts or removes nearly all of the main solid within reach, so the amounts may depend on that assumed depth; the co-reactant by itself, from the clean face, goes on depositing its own metal"}}, "one_simulated_cycle": {"about": "Cycle 14 of rev-vdW-DF2's simulation at 225 °C, on each nm². Only the largest amounts are given.", "doses": [{"dose": "ZrF4", "gases_given_off_less_taken_up": {"ZrF4(g)": -0.63}, "left_after_its_purge": {"Al*": 10, "ZrF*": 3.6, "ZrF4*": 0.67, "ZrF2*": 0.21}, "change_in_solids": {"Al(s)": -0.48, "ZrAl3(s)": 0.18}}, {"dose": "Al(CH3CH(CH2)CH3)3", "gases_given_off_less_taken_up": {"CH3C(CH2)CH3(g)": 170000, "H2(g)": 87000, "Al(CH3CH(CH2)CH3)3(g)": -58000, "CH3CH(CH3)CH3(g)": 18, "Al(CH3CH(CH2)CH3)2F(g)": 2.5, "ZrF4(g)": 0.0075}, "left_after_its_purge": {"Al*": 10, "ZrF*": 3.9, "ZrF2*": 0.071}, "change_in_solids": {"Al(s)": 58000, "ZrAl3(s)": 0.44}}]}, "simulated_window_up_to_400_°C": {"rev-vdW-DF2": "none", "r²SCAN+rVV10": "none", "optB88-vdW": "none", "RPBE": "none", "agreement": "No functional has one.", "rev-vdW-DF2, if every adsorbate crowds every other": "none", "rev-vdW-DF2, if a metal atom can join or leave the film with one halogen, as at a kink": "none"}}